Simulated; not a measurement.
{"formula": "Na", "space_group": "Im-3m", "property": "the elastic constants, and the bulk, shear and Young's moduli", "method": {"name": "small strains, starting from the crystal as relaxed in r²SCAN", "program": "our DFT code", "run_in": "r²SCAN", "as_run": ["Our DFT code strained the relaxed crystal, in r²SCAN."], "in_general": "The cell is strained slightly along each independent direction, its atoms are relaxed, and the elastic constants are read from the stresses, in the ground state's own method and magnetic order. The moduli are Hill's means for a dense polycrystal at 0 K. They say how a perfect crystal gives at first, and nothing of when it yields or breaks. Our DFT code, VASP or ABINIT gives the forces and stresses, and our own scripts fit the constants to them. Outside our DFT code they also relax the atoms, and they correct VASP's stress for its cutoff."}, "notes": ["Our DFT code strained the relaxed crystal, in r²SCAN."], "caution": "Some of these results are doubtful; see the notes after them.", "values": {"bulk_modulus_in_GPa": 8, "shear_modulus_in_GPa": 3, "Young's_modulus_in_GPa": 8}, "structure": {"cell": {"a": 4.224}, "sites": [["Na", "2a", 0, 0, 0]], "relaxed_in": "r²SCAN", "starting_structure": "a measured one from the Crystallography Open Database"}, "notes_on_the_results": {"notes": ["Elastic constants in GPa (atoms relaxed under strains of about 2%): C₁₁ = 8.8, C₁₂ = 7.2, C₄₄ = 6.4.", "A polycrystal, by Hill's mean: bulk modulus 7.7 GPa, shear modulus 2.9 GPa, Young's modulus 7.8 GPa, Poisson's ratio 0.33. The crystal is so anisotropic that the mean is only a rough guide, since Reuss's and Voigt's bounds put the shear modulus between 1.7 and 4.1 GPa."]}, "run_times": {"this_calculation": ["Our DFT code, r²SCAN relaxation in a fixed cell for the elastic constants, 2 runs (1 atom, 22×22×22 k-mesh, 1 step): 4 to 7 s each on 16 vCPUs."]}}